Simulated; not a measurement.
{"formula": "Eu3SbBr3", "space_group": "Pm-3m", "property": "band gap", "method": {"name": "HSE06, without phonons or spin–orbit coupling", "program": "our DFT code", "known_error": "In our tests on three rock-salt chalcogenides of divalent europium, HSE06's gap was 1 to 1.5 eV narrower than the measured one, and we have no test on its other compounds."}, "notes": ["With divalent europium this gap depends on the code: VASP's is usually about 0.3 eV narrower than our DFT code's.", "HSE06 with spin–orbit coupling isn't set up here for magnets.", "Spin–orbit coupling, which is left out, may change this gap.", "The remaining notes are on the crystal's structure and ground state.", "r²SCAN can make the volume of a compound of divalent Eu 5% too small."], "caution": "The crystal's structure or ground state is in some doubt; see the notes after the results.", "structure": {"cell": {"a": 6.258}, "sites": [["Eu", "3c", 0, 0.5, 0.5], ["Sb", "1b", 0.5, 0.5, 0.5], ["Br", "3d", 0.5, 0, 0]], "relaxed_in": "r²SCAN+rVV10", "starting_structure": "a calculated one, made by putting other elements into a structure from the Materials Project or the Crystallography Open Database and relaxing it with the learned potential PET-OMat"}, "values": {"band_gap_eV": 0.9, "gap_type": "direct", "valence_top_at": "Γ", "conduction_bottom_at": "Γ", "least_direct_gap_eV": 0.9, "band_gap_with_spin_orbit_eV": null}, "ground_state": {"method": "r²SCAN+rVV10", "program": "our DFT code", "energy_above_hull_meV_per_atom": 34, "band_gap_eV": 0.0, "band_gap_with_spin_orbit_eV": 0.0, "magnetic_order": "ferromagnetic"}, "notes_on_the_results": {"notes": ["Both edges belong to the majority spin.", "The structure was relaxed as a metal's, since r²SCAN+rVV10 leaves it no gap.", "The remaining notes are on the crystal's structure and ground state.", "r²SCAN puts europium's filled 4f states too high, which often closes a gap, and then makes its magnetic order unreliable. In that functional the crystal's electrons nearly fill whole bands, so the real one may well be a semiconductor.", "Spin–orbit coupling takes the ground state's density of states at the Fermi level from 0.06 to 0.42 per eV per atom.", "r²SCAN+rVV10 can choose the wrong magnetic order in a metal."]}, "run_times": {"this_property": ["Our DFT code, HSE06 single point with band energies, 3 runs (7 atoms, 54 k-points, spin-polarised): from 15 s (bands at 5 k-points) to 38 s (bands at 2 k-points) on 16 vCPUs, summing to 88 s.", "Our DFT code, PBEsol+U single point, 2 runs (7 atoms, 3×3×3 k-mesh, spin-polarised): 10 to 11 s each on 4 vCPUs (Intel Xeon).", "Our DFT code, PBEsol+U search for the lowest filling of the orbitals (7 atoms, 3×3×3 k-mesh, spin-polarised, light settings): 18 s on 4 vCPUs (Intel Xeon).", "Together these used 26 vCPU-minutes."]}}